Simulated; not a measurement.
{"formula": "Fe2TiAl", "space_group": "P4/mmm", "property": "optical response and colour of a metal", "method": {"name": "r²SCAN", "program": "dft", "known_error": "In our tests on 21 metals, its reflectance near 633 nm missed the measured one by 4 percentage points in the median, but by 19 to 28 in copper, TiN and AuAl₂, and in an earlier test by 38 in VN."}, "notes": ["The spectrum is that of independent particles, without local fields or spin–orbit coupling. The free electrons' damping isn't calculated, but taken as 0.1 eV. The transitions between bands are smeared by 0.1 eV, and their lifetimes, which would smooth peaks and dips, are left out.", "A reflectance is a flat surface's at normal incidence, and the colour is that of its mirror reflection in daylight. They and ε are means over polarisations. The film is free-standing and has that mean ε, and the sunlight is AM1.5G. The sphere is far smaller than the wavelength, and a value for a range is a mean over photon energy.", "These are the figures of the magnetic order that is given, and can change much with that order. The plasma energy and colour can be far off if the moments are false.", "The lowest plasmon is taken as the first energy at which ε₁ rises through zero with an ε₂ under 2, or under 5 if that zero is sharp. The strongest peak of energy loss can lie far higher. Over 8 eV ε₁ often grazes zero, so the plasmon can be many eV wide, and another zero could have counted. Its energy hasn't been tested against measurement.", "The remaining notes are on the crystal's structure and ground state.", "r²SCAN puts the magnetic metals Cr, Fe and Co too low in energy beside many of their compounds, so one that has been made can seem unstable, most of all where that element is among its competing phases.", "r²SCAN can give a metal moments that are too large, or that the real one lacks, and can choose the wrong order."], "caution": "The crystal's structure or ground state is in some doubt; see the notes after the results.", "values": {"unscreened_plasma_energy_of_free_electrons_eV": 4.41, "least_unscreened_plasma_energy_over_polarisations_eV": 3.85, "polarisation_of_plasmon_and_onset": "across c", "lowest_plasmon_eV": 17.86, "interband_onset_eV": null, "reflectance_percent": {"450 nm": 50, "550 nm": 50, "633 nm": 49, "650 nm": 50}, "permittivity_at_633_nm": {"ε1": 4.7, "ε2": 19}, "interband_ε2": {"0.5 eV": 27, "0.75 eV": 34, "1 eV": 30, "1.25 eV": 24, "1.5 eV": 21, "2 eV": 19, "3 eV": 17, "5 eV": 8.7}, "colour_CIELAB": {"L*": 76, "a*": -1, "b*": 0, "C*": 1}, "sunlight_absorbed_by_an_opaque_piece_percent": 45, "daylight_through_a_10_nm_film_percent": 23, "width_of_hyperbolic_range_eV": 0.0, "absorption_of_a_small_sphere_in_water_um2_per_um3": {"400 to 700 nm": 12, "700 to 1350 nm": 5.8}, "mean_interband_ε2_from_800_to_2500_nm": 28}, "structure": {"cell": {"a": 3.083, "c": 5.516}, "sites": [["Fe", "2g", 0, 0, 0.2631], ["Ti", "1c", 0.5, 0.5, 0], ["Al", "1d", 0.5, 0.5, 0.5]], "relaxed_in": "r²SCAN", "starting_structure": "a calculated one from the Open Quantum Materials Database"}, "ground_state": {"method": "r²SCAN", "program": "dft", "energy_above_hull_meV_per_atom": 89, "magnetic_order": "ferrimagnetic"}, "notes_on_the_results": {"notes": ["The free electrons' plasma energy is 4.41 eV (4.7 across c and 3.8 along c). The plasmon is given for light polarised across c, where the crystal conducts best. That polarisation's ε₁ first rises through zero at 1.15 eV, but with an ε₂ of 24 that is too damped to count as a plasmon. The lowest zero that is sharp, or has little loss, is the plasmon at 17.86 eV.", "Up to 8 eV, the mean ε₂ of the transitions between bands has a local peak of 35 at 0.8 eV. For light polarised across c, the ε₂ of the transitions between bands is already over 1 at 0.3 eV, the lowest energy that is looked at, so no onset is given. A clear window, in which it stays under 1 just above the plasmon, is looked for only where the plasmon lies under 5 eV.", "At 633 nm, depending on the polarisation, it reflects 48% across c and 52% along c, a contrast of 4 points.", "The absorption of a small sphere of it in water has no strong, clear peak between 0.5 and 5 eV, but rises to 61 μm² per μm³ by 5 eV. The sphere's plasmon needs ε₁ near −3.5 and a small ε₂.", "From 2.33 eV to 2.71 eV, ε₁ is negative for one polarisation and positive for another, and that is the widest of several such stretches. But to count as hyperbolic it has to be larger in size than ε₂ in both, and no such range is 0.05 eV wide. Within that stretch it comes nearest at 2.48 eV, where ε is 6.3 + 17i across c and −2.5 + 18i along c.", "The remaining notes are on the crystal's structure and ground state.", "Another structure of this formula, one from the Materials Project in space group Fm-3m, lies 46 meV per atom below the crystal."]}, "run_times": {"this_property": ["r²SCAN single point with independent-particle optics (4 atoms, 3,872 k-points, 968-point k-mesh for the optics, 60 bands, k·p interpolation between the k-points, spin-polarised): 99 s on 4 vCPUs (Intel Xeon)."]}}